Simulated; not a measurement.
{"formula": "Ba5SrPt4", "space_group": "C2/m", "property": "relaxed structure and formation energy", "method": {"name": "r²SCAN", "program": "our DFT code", "known_error": "On alloys and other crystals with few anions or none in our tests, it missed measured formation enthalpies by 0.05 eV per atom and volumes by 1.5% on average. Its competing phases and elements may have used any of our builds. Put on one zero, their energies agreed within 0.13 meV per atom in nine of ten, but about one magnetic run in fifty ended in another state."}, "notes": ["A learned potential took the relaxation's first steps, and DFT finished it. No distortion of lower symmetry was looked for, except any that an order of spins or orbitals brings, so the crystal may be unstable against one.", "The values with spin–orbit coupling rest on a further run, with no atom moved and the spins started along c. All the others leave it out. In our tests on six compounds, our DFT code and VASP differed by 0.01 eV per atom on average in the coupling's effect on the formation energy.", "The hull is built from a list of measured and predicted phases of these elements, in the same method. Most of those were relaxed by a learned potential and then loosely by DFT, which in a few left the potential's cell as it was.", "In our tests the cohesive energies of 22 transition metals missed by 0.4 eV per atom on average, and a compound carries its elements' errors in proportion.", "The states at the Fermi level are averaged over about 0.1 eV.", "A label such as Ba1 counts that element's sites, in the structure's order.", "The formation energy is relative to bcc Ba, fcc Sr (ferromagnetic in r²SCAN, unlike the real metal; the moments lower that metal by about 8 meV per Sr atom) and fcc Pt.", "Our list of phases has no other structure of this formula, so none was compared."], "caution": "Some of these results are doubtful; see the notes after them.", "values": {"formation_energy_eV_per_atom": -0.741, "energy_above_hull_meV_per_atom": 53, "cohesive_energy_eV_per_atom": 4.21, "band_gap_eV": 0.0, "states_at_fermi_level_per_eV_per_atom": 0.42, "unenhanced_sommerfeld_coefficient_mJ_per_K2_per_mol_of_atoms": 0.99, "density_g_per_cm3": 6.68, "volume_Å3_per_atom": 38.64, "magnetic_order": "ferromagnetic", "kind_of_order_is_decided_in_this_method": false, "net_moment_μB_per_formula_unit": 0.6, "formation_energy_with_spin_orbit_eV_per_atom": -0.673, "band_gap_with_spin_orbit_eV": 0.0, "states_at_fermi_level_with_spin_orbit_per_eV_per_atom": 0.42, "dimensions_of_bonding": 3, "is_polar": false, "nearest_neighbours_Å": {"Ba–Pt": 3.04, "Sr–Pt": 3.19}, "neighbours": {"Ba1": "4 Pt at 3.18 Å [square]", "Ba2": "4 Pt (2 at 3.11, 1 at 3.12 and 1 at 3.20 Å)", "Ba3": "3 Pt (1 at 3.04 and 2 at 3.05 Å)", "Sr": "6 Pt at 3.19 Å [octahedron]", "Pt1": "5 Ba (2 at 3.05, 2 at 3.11 and 1 at 3.20 Å) and 1 Sr at 3.19 Å", "Pt2": "4 Ba (1 at 3.04, 1 at 3.12 and 2 at 3.18 Å) and 2 Sr at 3.19 Å"}, "lowest_mixture_of_other_formulas": [{"formula": "Ba2Pt", "space_group": "R-3m", "share_of_atoms": 0.5, "formation_energy_eV_per_atom": -0.723, "structure_is_from": "Alexandria"}, {"formula": "BaPt", "space_group": "P6_3/mmc", "share_of_atoms": 0.333, "formation_energy_eV_per_atom": -0.893, "structure_is_from": "the Materials Project"}, {"formula": "Sr3Pt2", "space_group": "R-3", "share_of_atoms": 0.167, "formation_energy_eV_per_atom": -0.808, "structure_is_from": "the Materials Project"}], "energy_above_that_mixture_meV_per_atom": 53}, "structure": {"cell": {"a": 19.588, "b": 4.529, "c": 8.974, "beta": 103.91}, "sites": [["Ba", "2a", 0, 0, 0], ["Ba", "4i", 0.3353, 0, 0.6447], ["Ba", "4i", 0.3413, 0, 0.1826], ["Sr", "2c", 0, 0, 0.5], ["Pt", "4i", 0.1677, 0, 0.5946], ["Pt", "4i", 0.499, 0, 0.75]], "relaxed_in": "r²SCAN", "before_relaxation": {"source": "a calculated one from the Alexandria database", "space_group": "C2/m", "cell": {"a": 19.762, "b": 4.583, "c": 9.009, "beta": 104.07}, "sites": [["Ba", "2a", 0, 0, 0], ["Ba", "4i", 0.3348, 0, 0.647], ["Ba", "4i", 0.3403, 0, 0.1794], ["Sr", "2c", 0, 0, 0.5], ["Pt", "4i", 0.1675, 0, 0.5944], ["Pt", "4i", 0.4992, 0, 0.7486]]}}, "notes_on_the_results": {"notes": ["The magnetic order is undecided, since no order with opposed spins was tried. DFT often gives a metal weak moments that the real one lacks, so this one's may not be real."]}, "run_times": {"relaxation_and_ground_state": ["The learned potential PET-MAD, first guess at the structure, which DFT may not use (10 atoms): 11 s on 4 vCPUs (AMD EPYC).", "Our DFT code, r²SCAN single point, 2 runs (10 atoms): 13 s (96 k-points, light settings) and 21 s (24 k-points, spin-polarised) on 4 vCPUs (AMD EPYC).", "Our DFT code, r²SCAN single point, 2 runs (10 atoms, 96 k-points, spin-polarised, light settings): 12 to 13 s each on 16 vCPUs (AMD EPYC).", "Our DFT code, r²SCAN relaxation, 3 runs (10 atoms): from 17 s (120 k-points, 6 steps) to 54 s (270 k-points, spin-polarised, 3 steps) on 16 vCPUs (AMD EPYC), summing to 88 s.", "Our DFT code, r²SCAN single point with band energies (10 atoms, 270 k-points, bands at 196 k-points, spin-polarised): 71 s on 16 vCPUs (AMD EPYC).", "Our DFT code, r²SCAN single point with density of states (10 atoms, 80 k-points, 640-point k-mesh for the density of states, spin-polarised): 37 s on 16 vCPUs (AMD EPYC).", "Our DFT code, r²SCAN+SOC single point with density of states (10 atoms, 80 k-points, 640-point k-mesh for the density of states): 2.1 min on 16 vCPUs (AMD EPYC).", "Together these used 96 vCPU-minutes."]}}